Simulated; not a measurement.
{"formula": "Pd6Cu5Au", "space_group": "Cmmm", "property": "Mössbauer parameters", "of": {"nucleus": "197Au"}, "method": {"name": "r²SCAN", "program": "dft", "known_error": "Those of linear gold(I) were 11 to 38% too small, and those of square-planar gold(III) up to 1.9 mm/s off, most of all where the measured one is near zero."}, "notes": ["Spin–orbit coupling is left out, which can move the gradients at and beside Au. In our tests it moved some heavy elements' by next to nothing, and Bi's in Bi₂Se₃ by over half."], "values": {"sites": {"Au": {"isomer_shift_mm_per_s": null, "quadrupole_splitting_mm_per_s": -0.08, "Vzz_1e21_V_per_m2": -0.72, "asymmetry": 0.15, "Vzz_axis": "along b"}}}, "structure": {"cell": {"a": 4.226, "b": 12.698, "c": 6.179}, "sites": [["Pd", "4k", 0, 0, 0.2322], ["Pd", "8n", 0, 0.3282, 0.2443], ["Cu", "2b", 0.5, 0, 0], ["Cu", "4i", 0, 0.1668, 0], ["Cu", "4j", 0, 0.1636, 0.5], ["Au", "2c", 0.5, 0, 0.5]], "relaxed_in": "r²SCAN", "starting_structure": "a calculated one from the Alexandria database"}, "ground_state": {"method": "r²SCAN", "program": "dft", "energy_above_hull_meV_per_atom": 23, "magnetic_order": "none"}, "notes_on_the_results": {"notes": ["The parameters are for atoms at rest. Velocities are for the γ ray of 77.3 keV. The splitting has the sign of eQVzz, for the ground level's tabulated quadrupole moment Q of +547 mb (Stone, IAEA, INDC(NDS)-0833, 2021).", "At Au the isomer shift comes out as +1.98 mm/s.", "At Au, a coarser mesh of k-points changes the quadrupole splitting by 0.01 mm/s.", "By Löwdin's projections in the DFT code, Au's d orbitals hold 9.71 electrons, and dxy + dx²−y² − (dxz + dyz)/2 − dz² is 0.00, with z along the axis of Vzz. These counts move charge from anions to cations, so they compare only between sites with like neighbours, and to about 0.03 electron. A positive imbalance makes Vzz more positive, but uneven p orbitals, which aren't counted, often outweigh it.", "The isomer shift is against a source in Pt, from the density at the nucleus by a straight line that is fitted to the measured shifts of 12 sites. It misses those by nearly a fifth of their range, so the shift isn't given as a value."]}, "run_times": {"this_property": ["r²SCAN single point with electric field gradients (12 atoms, 1,050 k-points): 61 s on 4 vCPUs (Intel Xeon).", "r²SCAN single point with electric field gradients on a coarser k-mesh as a check (12 atoms, 540 k-points): 59 s on 4 vCPUs (Intel Xeon).", "r²SCAN single point (12 atoms, 540 k-points): 1.9 min on 4 vCPUs (Intel Xeon).", "Together these used 16 vCPU-minutes."]}}